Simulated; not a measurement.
{"formula": "Pt2TeSe3", "space_group": "C2/m", "property": "refractive index and optical absorption", "method": {"name": "r²SCAN+rVV10 by independent particles, moved to HSE06's gap, without excitons, local fields, phonons or spin–orbit coupling", "program": "dft", "known_error": "In our tests on 54 crystals with direct gaps over 1.2 eV, it missed the refractive index measured below the gap by 3% on average, while Abbe numbers were about a quarter too high, and absorption near the edge was often only half the measured."}, "notes": ["Local fields would lower the index and the absorption most for light polarised perpendicular to its layers. In our tests on four layered semiconductors, that index less the one within the layers was 0.2 to 0.6 too high, so a large birefringence may be half the real one, and a small one many times too small or of the wrong sign. If p, d or f levels of Pt and Te form a band edge, spin–orbit coupling mixes them, which can brighten a weak or forbidden transition, though not one that parity forbids.", "The onsets share the error of HSE06's gap. In our tests on nine compounds of Pd, Pt or Ir without moments, none an oxide, fluoride or chloride, HSE06 missed the measured gap by 0.3 eV on average, either way.", "Coordinates of k are in the reciprocal axes of the conventional cell.", "The remaining notes are on the crystal's structure and ground state.", "Without spin–orbit coupling, a narrow gap in r²SCAN+rVV10 of a compound of Sb, Te, Hg or Tl can be too wide as well as too narrow."], "values": {"refractive_index_at_long_wavelengths": 4.02, "electronic_permittivity": 16.2, "refractive_index_at_589_nm": 4.43, "refractive_index_at_589_nm_by_polarisation": {"nearly perpendicular to the bc plane": 3.14, "along b": 4.94, "at 6° from c": 4.96}, "birefringence_at_long_wavelengths": 0.562, "birefringence_at_589_nm": 1.815, "abbe_number": null, "onset_of_direct_absorption_at_1_per_μm_eV": 1.14, "onset_above_band_gap_eV": 0.77, "onset_of_direct_absorption_at_10_per_μm_eV": 1.5, "direct_absorption_at_589_nm_per_μm": 46, "efficiency_of_an_ideal_solar_cell_0.5_μm_thick_by_direct_absorption_percent": 4.7}, "structure": {"cell": {"a": 15.853, "b": 3.764, "c": 13, "beta": 131.43}, "sites": [["Pt", "4i", 0.2456, 0, 0.1201], ["Pt", "4i", 0.253, 0, 0.6249], ["Te", "4i", 0.1233, 0, 0.1916], ["Se", "4i", 0.1472, 0, 0.7079], ["Se", "4i", 0.362, 0, 0.5468], ["Se", "4i", 0.3615, 0, 0.0506]], "relaxed_in": "r²SCAN+rVV10", "starting_structure": "a calculated one from the Alexandria database"}, "ground_state": {"method": "r²SCAN+rVV10", "program": "dft", "energy_above_hull_meV_per_atom": 34, "magnetic_order": "none"}, "notes_on_the_results": {"notes": ["Every transition is moved up by 0.33 eV, which makes the least direct gap 1.11 eV, as in HSE06. The band gap in HSE06 is 0.37 eV, and without phonons nothing is absorbed between the two.", "The transition across r²SCAN+rVV10's least direct gap, at a point near k = (0.19, 0.01, 0.34), is weak: its Kane energy 2|p|²/m is 0.07 eV, as a mean over polarisations. The first transition at that point whose mean Kane energy is 1 eV or more lies 0.72 eV higher.", "The polarisations' onsets lie close together: their spread, from where one reaches 1 per μm to where all do, is 0.06 eV.", "Up to 8 eV, the mean ε₂, smoothed, has peaks of 20 at 2.4 eV and 9.9 at 6.3 eV.", "Light of 589 nm lies above the direct gap, so the index there is the real part of a complex one, which we haven't tested and which can change fast with the wavelength. The mean index doesn't rise from 656 nm to 486, where it is 4.76 and 3.89, so it has no Abbe number.", "Sunlight (AM1.5G) offers 67.4 mA/cm² above the band gap of 0.37 eV, of which a film 500 nm thick on a mirror, with no reflection at its front, absorbs 43.0 by direct transitions. With only the radiative loss of a perfect absorber with that gap, a film's efficiency would be 4.7%. With so indirect a gap a real film also absorbs with a phonon's help, as silicon does, and could be far more efficient.", "Spin–orbit coupling, which is left out, narrows the band gap by 0.06 eV, but hardly changes the least direct one."]}, "run_times": {"this_property": ["HSE06 single point with band energies (12 atoms, 54 k-points, bands at 9 k-points): 48 s on 16 vCPUs (AMD EPYC).", "HSE06 single point (12 atoms, 54 k-points): 3.3 min on 16 vCPUs (AMD EPYC).", "r²SCAN+rVV10 single point with independent-particle optics, 2 runs (12 atoms, 120 k-points): 21 s (1 k-point for the optics, 39 empty bands) and 9.9 min (74 empty bands) on 16 vCPUs (AMD EPYC).", "Together these used 3.8 vCPU-hours."]}}